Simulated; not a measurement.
{"step": "N2O* → N2* + O*", "covered_by": "(CH3)3CN*, 5 in the cell, or 2.9 a nm²", "face": "Mo(110)", "about": "Part of a network of reactions for the thermal atomic layer deposition of Mo on itself. The slab was cut from the crystal at rev-vdW-DF2's lattice (a = 3.149 Å), and is 6.7 Å thick, with its lowest 50% of atoms held. In rev-vdW-DF2's tests of this slab with Cl, CO and an adatom, a finer k-mesh than the energies' moved an energy of adsorption by up to 0.03 eV (1.5%), a wider cell (where the site was the same) by 0.02 eV (0.8%), and more held layers by 0.02 eV (0.9%), where the percentages are of those energies' mean size. ", "method": "Plane-wave PAW DFT in our DFT code. rev-vdW-DF2 made the structures and vibrations, from starts that learned potentials proposed, and r²SCAN+rVV10, optB88-vdW and RPBE are single points on those structures. optB88-vdW is close kin to rev-vdW-DF2, so their agreement shows little. RPBE has no dispersion, so it binds large fragments too weakly, to the slab and to each other. A star marks what is adsorbed. Energies are electronic, with no zero-point energy unless they say so. PET-MAD ran with D3 dispersion. The slab is Mo100, with its lowest 50 atoms held, in a cell of 1.75 nm² by 25 Å, with a dipole correction. Its k-mesh is 2×2 shifted for structures and 3×3 for energies, which are extrapolated from a Gaussian smearing of 0.2 eV. Each energy had a search for lower electronic states. rev-vdW-DF2's also tested for a magnet, and the other methods have spin only where it found one. In a bond or a structure the slab's atoms are marked (s) and the layer's (l), and z is from the slab's highest atom under the layer alone. Atoms count as bonded within 1.22 times the sum of their covalent radii plus 0.1 Å, and hollows of different stacking aren't told apart. Wavenumbers are with the slab held still, so by the reduced mass the stretch of a bond to one of its atoms is too low, by up to about half where that atom is much the lighter. The layer is held still too, so the stretch of a heavy atom's bond to one of its light atoms can be several times too low. The layer's copies are spectators, and whatever the equation names is added to them. Every structure has that same count, which stay whole on the slab but are arranged anew, and its energy is taken against the layer alone, as its own search arranged it, which needn't be the lowest way. What is added can squeeze the spectators into the rest of a small cell, which can cost more than on a wide face at this coverage. Only a metal atom that is added, bare or in a complex, may bond to spectators, and not if one of its ligands is their like. Any other bond to one counts as another species, and so as another step. Whether such a layer would form, or last at a process's temperature, isn't tested here. Each reactant and product is at its lowest found, in a cell of its own with the whole layer. But N2O* was sought by landing the free molecule, so a lower form may lie behind a barrier. A path may pass through such a form, and the values still count from the given one.", "the_layer_alone_in_rev-vdW-DF2": {"copies_by_their_bonds": {"N to 3 Mo": 5}}, "search": "The learned potential PET-MAD began 18 scans and 40 guesses with the bonds half made, tried tops in 64 further arrangements of the spectators, and refined the lowest. DFT tried 4 of its lowest paths, and a lower one may exist. Moves between sites, of the spectators too, are taken to be faster than the step.", "known_errors": ["Against 15 barriers of small molecules on Ru, Rh, Ir and NiAl, derived from measurements (three are those of functionals that match molecular beams, one of them RPBE), the mean absolute error was 0.41 eV (46% of the mean size) in rev-vdW-DF2, 0.50 (55%) in r²SCAN+rVV10, 0.35 (39%) in optB88-vdW and 0.16 (18%) in RPBE. On average rev-vdW-DF2 put the 7 from the gas 0.56 eV (77%) too low, the 5 splittings on the surface 0.29 eV (31%) too low and the 3 recombinations 0.28 eV (22%) too high. In rev-vdW-DF2, 29 differences between them of over 0.2 eV (0.87 on average) were 58% off, and 86% had the right sign. So rev-vdW-DF2 missed our pass mark (0.2 eV and 25%, with differences under 50% off and 85% right in sign). RPBE met it. Trends between faces are barely tested. No measured case had a halogen, a precursor or a large ligand, or was on Mo or a silicide.", "That check is of clean faces. Among spectators only two values were checked, water's binding among O on Ru and CO's barrier to burning among O on Rh (with 0.44 of a layer, against the measured 0.5), and the mean absolute error was 0.18 eV (20% of the mean size) in rev-vdW-DF2, 0.33 (37%) in r²SCAN+rVV10, 0.18 (21%) in optB88-vdW and 0.27 (30%) in RPBE. These are too few for a pass.", "A lower arrangement may exist. A fragment that is no step's reactant has seldom had such a start.", "Of 161 random states and tops on covered faces, a search twice as long from another seed found one lower by over 0.1 eV for 29 (18%), by 1.12 eV at most, and only a higher one for 25. It found one for 1 of the 2 that had none.", "In 14 random cases with no spin in the narrower cells, VASP's r²SCAN+rVV10 gave the saddles' heights over their two ends within 0.008 eV of this program's on average (1.0% of their mean size), and 0.04 eV at worst."], "outcome": "On the lowest proposed path DFT found no saddle, and its start relaxed straight to the products. The top is no stationary point: DFT relaxed it with its reacting coordinates held where PET-MAD's path was highest, and with springs on any other bond within the adsorbate that was about to part.", "reaction_energy_eV": {"covered": {"rev-vdW-DF2": -3.69, "r²SCAN+rVV10": -4.0, "optB88-vdW": -3.71, "RPBE": -3.38, "range": "0.62 eV, 17% of their mean size (0.31 eV without RPBE)", "signs": "agree"}}, "entrance": "PET-MAD pressed the molecule through the layer onto the slab and lifted it off in several ways, and DFT relaxed only the highest point of the lowest one or two, with the height of its centre held and springs that keep its bonds from stretching far, which can raise it. A point whose layer then moved by over 0.8 Å is passed over, so the easiest way in may be lower. It lay 2.3 Å from the slab, and at -0.16 eV against the free molecule in rev-vdW-DF2. So no clear barrier over the gas was seen, but the potential may hide one further in.", "in_rev-vdW-DF2": {"apart": {"N2O*": "N to 3 Mo (×2)", "N2*": "N to 3 Mo (×2)", "O*": "O to 3 Mo"}, "along_the_path": {"top": {"eV_against_the_top_on_the_structures_mesh": 0.0, "parting_N2–O3_Å": 1.55, "bonded": "N to 3 Mo; N to 1 Mo; O to 2 Mo"}, "after": {"eV_against_the_top_on_the_structures_mesh": -2.28, "parting_N2–O3_Å": 3.3, "bonded": "N to 3 Mo; N to 1 Mo; O to 3 Mo"}}, "at_the_top": {"bonds_to_the_slab_Å": {"N1–Mo(s)": [2.03, 2.06, 2.19], "N2–Mo(s)": [2.24], "O3–Mo(s)": [2.01, 2.35]}, "own_bonds_Å": {"N1–N2": 1.32, "N2–O3": 1.55}, "bader_charge_e": -1.73, "bader_charges_e": {"N1": -0.83, "N2": -0.15, "O3": -0.75}, "work_function_eV": {"the_layer_alone": 3.5, "with_it": 3.62}, "wavenumbers_cm-1": "177 252 303 333 396 455 525 694 1082", "to_the_nearest_spectators_Å": ["N1–H(l) 2.56", "N2–H(l) 2.69", "O3–C(l) 2.90"], "structure_Å": "N1 0.00 0.00 1.27; N2 1.15 -0.09 1.93; O3 1.46 -1.59 1.67; Mo(s) -0.30 -1.69 0.12; Mo(s) -1.30 0.96 0.04; Mo(s) 1.51 0.87 -0.06; Mo(s) 2.50 -1.80 -0.03; H(l) -0.86 1.38 3.25; H(l) 3.59 0.25 3.00; C(l) -0.42 -2.59 3.64"}}, "notes": ["On the clean face's lowest proposed path DFT found no saddle, as it only falls towards the products, so there is no top to compare.", "Some of the clean face's values are from a cell of another width.", "Where a top lies below the reactants or the products, the barrier is only the rise to the higher of those."], "doubts": ["Some of these results are doubtful; see the notes after them."], "notes_on_the_results": {"doubts": ["In rev-vdW-DF2 3 of 5 starts of N2O* didn't stay as they were. The lowest of those became N2* + O*, 2.66 eV below the given state, which may be short-lived.", "On PET-MAD 14 of 56 starts of N2O* broke up, so it may split where it reaches the slab, as most of those starts put it in a ready hole in the layer. Its state is only the lowest that stayed whole."]}, "run_times": ["a search for a fragment's layers with the learned potential PET-MAD (226 atoms): 4,236 s on 16 vCPUs (AMD EPYC).", "anneals by molecular dynamics, and relaxations with a learned potential, and not DFT (170 atoms): 142 s on one shared H100.", "relaxations with a learned potential, and not DFT (170 atoms): 2 s on one shared H100.", "rev-vdW-DF2 relaxation of a slab in our DFT code, 4 runs (170 atoms): 277 to 563 s each on 16 vCPUs (AMD EPYC).", "a run of our DFT code that needed more memory, 2 runs (170 to 173 atoms): 297 to 422 s each on 16 vCPUs (AMD EPYC).", "rev-vdW-DF2 single point on a slab in our DFT code, with a search for lower electronic states, 2 runs (170 to 173 atoms): 271 to 303 s each on 32 vCPUs (AMD EPYC).", "a search for a fragment's poses with the learned potential PET-MAD (103 atoms): 1,418 s on 16 vCPUs (Intel Xeon).", "a search for a step's saddles with the learned potential PET-MAD, 2 runs (103 to 173 atoms): 2,457 to 3,030 s each on 16 vCPUs (AMD EPYC, Intel Xeon).", "a search for a fragment's poses among spectators with the learned potential PET-MAD (173 atoms): 1,914 s on 16 vCPUs (AMD EPYC).", "rev-vdW-DF2 search for a saddle and its ends in our DFT code, with the learned potential PET-MAD choosing the steps (173 atoms): 5,092 s on 16 vCPUs (Intel Xeon).", "r²SCAN+rVV10 single point on a slab in our DFT code, with a search for lower electronic states, 2 runs (170 to 173 atoms): 345 to 463 s each on 16 vCPUs (AMD EPYC).", "optB88-vdW single point on a slab in our DFT code, with a search for lower electronic states, 2 runs (170 to 173 atoms): 108 to 193 s each on 16 vCPUs (AMD EPYC).", "RPBE single point on a slab in our DFT code, with a search for lower electronic states, 2 runs (170 to 173 atoms): 95 to 332 s each on 16 vCPUs (AMD EPYC, Intel Xeon).", "rev-vdW-DF2 single point on a slab in our DFT code, with a search for lower electronic states (170 atoms): 82 s on 16 vCPUs (AMD EPYC).", "rev-vdW-DF2 force constants of an adsorbate by finite differences in our DFT code (173 atoms): 1,377 s on 16 vCPUs (Intel Xeon)."]}